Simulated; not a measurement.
{"formula": "SrCa2InN", "space_group": "P4/mmm", "property": "optical response and colour of a metal", "method": {"name": "r²SCAN+rVV10", "program": "dft", "known_error": "In our tests on 21 metals, its reflectance near 633 nm missed the measured one by 4 percentage points in the median, but by 19 to 28 in copper, TiN and AuAl₂, and in an earlier test by 38 in VN."}, "notes": ["The spectrum is that of independent particles, without local fields or spin–orbit coupling. The free electrons' damping isn't calculated, but taken as 0.1 eV. The transitions between bands are smeared by 0.1 eV, and their lifetimes, which would smooth peaks and dips, are left out.", "A reflectance is a flat surface's at normal incidence, and the colour is that of its mirror reflection in daylight. They and ε are means over polarisations. The film is free-standing and has that mean ε, and the sunlight is AM1.5G. The sphere is far smaller than the wavelength, and a value for a range is a mean over photon energy. The dip is the lowest clear local minimum from 390 to 750 nm, and its place is only rough.", "These are the figures of the magnetic order that is given, and can change much with that order. The plasma energy and colour can be far off if the moments are false.", "The lowest plasmon is taken as the first energy at which ε₁ rises through zero with an ε₂ under 2, or under 5 if that zero is sharp. The strongest peak of energy loss can lie far higher."], "caution": "The crystal's structure or ground state is in some doubt; see the notes after the results.", "structure": {"cell": {"a": 4.891, "c": 5.323}, "sites": [["Sr", "1a", 0, 0, 0], ["Ca", "2e", 0, 0.5, 0.5], ["In", "1c", 0.5, 0.5, 0], ["N", "1b", 0, 0, 0.5]], "relaxed_in": "r²SCAN+rVV10", "starting_structure": "a calculated one from the Alexandria database"}, "values": {"unscreened_plasma_energy_of_free_electrons_eV": 2.52, "polarisation_of_plasmon_and_onset": "across c", "lowest_plasmon_eV": 4.88, "interband_onset_eV": null, "width_of_clear_window_above_plasmon_eV": 0.0, "reflectance_percent": {"450 nm": 26, "550 nm": 28, "633 nm": 27, "650 nm": 27}, "permittivity_at_633_nm": {"ε1": 3.6, "ε2": 5.6}, "dip_in_reflectance": {"wavelength_nm": 470, "reflectance_percent": 24}, "interband_ε2": {"0.5 eV": 18, "0.75 eV": 9.4, "1 eV": 12, "1.25 eV": 8.9, "1.5 eV": 6.7, "2 eV": 5.7, "3 eV": 7.7, "5 eV": 4.3}, "colour_CIELAB": {"L*": 59, "a*": 1, "b*": 2, "C*": 2}, "sunlight_absorbed_by_an_opaque_piece_percent": 63, "daylight_through_a_10_nm_film_percent": 56, "width_of_hyperbolic_range_eV": null, "absorption_of_a_small_sphere_in_water_um2_per_um3": {"400 to 700 nm": 17, "700 to 1350 nm": 14}, "mean_interband_ε2_from_800_to_2500_nm": 10}, "ground_state": {"method": "r²SCAN+rVV10", "program": "dft", "energy_above_hull_meV_per_atom": 64, "magnetic_order": "antiferromagnetic"}, "notes_on_the_results": {"notes": ["The plasmon is given for light polarised across c, where the crystal conducts best. That polarisation's ε₁ first rises through zero at 0.86 eV, but with an ε₂ of 13 that is too damped to count as a plasmon. The lowest zero that is sharp, or has little loss, is the plasmon at 4.88 eV. By axis, the lowest plasmons are: 4.88 eV (a zero at 0.86 eV is too damped) across c and 6.65 eV (a zero at 0.97 eV is too damped) along c.", "Up to 8 eV, the mean ε₂ of the transitions between bands has local peaks of 9.3 at 3.3 eV, 5.2 at 5.2 eV and 4.2 at 7.7 eV. For light polarised across c, the ε₂ of the transitions between bands is already over 1 at 0.3 eV, the lowest energy that is looked at, so no onset is given. It is over 1 at the plasmon, so no clear window, in which it would stay under 1, opens there.", "At 633 nm, depending on the polarisation, the reflectance runs from 26 to 29%, a contrast of 2 points by the unrounded values.", "Between 0.5 and 5 eV, a small sphere of it in water absorbs with its most prominent peak at 4.80 eV, where its cross-section for each volume is 85 μm² per μm³ and ε is −1.5 + 4.5i for the polarisation that absorbs most. The sphere's plasmon needs ε₁ near −3.5 and a small ε₂.", "From 0.43 eV to 1.69 eV, ε₁ is negative for one polarisation and positive for another, and that is the widest of several such stretches. But to count as hyperbolic it has to be larger in size than ε₂ in both, and no such range is 0.05 eV wide. Within that stretch it comes nearest at 0.80 eV, where ε is −2.4 + 12i across c and −5.8 + 5.8i along c.", "The order of its spins splits polarisations that the structure makes alike, so its contrast between polarisations and any hyperbolic range may owe something to that order, and aren't given as values.", "The remaining notes are on the crystal's structure and ground state.", "Only some starts reach its moments, and DFT often gives such a metal moments that the real one lacks, so this one's may not be real."]}, "run_times": {"this_property": ["r²SCAN+rVV10 single point with independent-particle optics (10 atoms, 392 k-points, 196-point k-mesh for the optics, 150 bands, k·p interpolation between the k-points, spin-polarised): 66 s on 16 vCPUs (AMD EPYC)."]}}